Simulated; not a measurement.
{"formula": "Sr3Ni4Ge4", "space_group": "I-43m", "property": "electric field gradients and quadrupole couplings", "method": {"name": "r²SCAN", "program": "our DFT code", "known_error": "In our tests on 74 crystals, none a known magnet or with a U, 83 quadrupole couplings lay typically 10% from the measured ones, but small ones can be far off, and in four salts with nearly degenerate d orbitals Fe's Mössbauer splittings were mostly 1.6 to 3 times too large."}, "notes": ["The gradients are for atoms at rest. Vzz is the tensor's principal value of largest size. A coupling is the size of eQVzz/h, for the isotope's tabulated quadrupole moment Q (Stone, IAEA, INDC(NDS)-0833, 2021).", "The gradient at Ni is less sure than the known error says. In our repeats of gradients over 0.3 × 10²¹ V/m² that passed our other checks, our DFT code's and VASP's sizes differed by over a quarter at 17 of 48 sites of Ni and 12 of 44 of Ir, against 4% of all others.", "The gradients are those of the magnetic state, whose order, uneven filling of the orbitals or slight distortion can give a site a gradient or an asymmetry that the structure's symmetry forbids. Where it makes a site's atoms differ, the largest is given. An NQR line leaves out the hyperfine field of that order, which would split it."], "caution": "Some of these results are doubtful; see the notes after them.", "values": {"sites": {"Sr": {"Vzz_1e21_V_per_m2": -13.5, "asymmetry": 0.0, "isotope": "87Sr", "quadrupole_coupling_size_MHz": 99.7, "highest_NQR_line_MHz": 16.6}, "Ni": {"Vzz_1e21_V_per_m2": 0.12, "asymmetry": 0.0, "isotope": "61Ni", "quadrupole_coupling_size_MHz": 0.459, "highest_NQR_line_MHz": 0.23}, "Ge": {"Vzz_1e21_V_per_m2": -8.21, "asymmetry": 0.0, "Vzz_axis": "along ⟨111⟩ (towards a neighbouring Ni)", "isotope": "73Ge", "quadrupole_coupling_size_MHz": 38.9, "highest_NQR_line_MHz": 6.48}}}, "structure": {"cell": {"a": 7.488}, "sites": [["Sr", "6b", 0, 0.5, 0.5], ["Ni", "8c", 0.1274, 0.1274, 0.1274], ["Ge", "8c", 0.3108, 0.3108, 0.3108]], "relaxed_in": "r²SCAN", "starting_structure": "a calculated one from the Alexandria database"}, "ground_state": {"method": "r²SCAN", "program": "our DFT code", "energy_above_hull_meV_per_atom": 49, "magnetic_order": "ferromagnetic"}, "notes_on_the_results": {"notes": ["Among the atoms of Ge, Vzz lies along 4 different directions.", "By Löwdin's projections, Ge's p orbital along the axis of Vzz holds 1.12 electrons, and the two across it 0.99 each on average. These counts move charge from anions to cations, so they compare only between sites with like neighbours, and to about 0.03 electron. In our tests an imbalance of under 0.2 electron followed the gradient poorly.", "At Sr and Ni, a coarser mesh of k-points may change the gradient by up to a quarter, or by 0.04 × 10²¹ V/m² where it is small.", "The remaining notes are on the crystal's structure and ground state.", "DFT often gives a metal weak moments that the real one lacks, so this one's may not be real."]}, "run_times": {"this_property": ["Our DFT code, r²SCAN single point with electric field gradients (11 atoms, 10×10×10 k-mesh, spin-polarised): 85 s on 16 vCPUs (Intel Xeon).", "Our DFT code, r²SCAN single point with electric field gradients (11 atoms, 8×8×8 k-mesh, spin-polarised): 3.2 min on 4 vCPUs (Intel Xeon).", "Our DFT code, r²SCAN single point (11 atoms, 8×8×8 k-mesh, spin-polarised): 3.1 min on 4 vCPUs (Intel Xeon).", "Together these used 48 vCPU-minutes."]}}